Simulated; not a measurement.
{"formula": "Na2PbI4", "space_group": "Cmmm", "property": "lattice thermal conductivity", "of": {"temperature_K": 600}, "method": {"name": "the phonons' Boltzmann equation with three-phonon, four-phonon and isotope scattering, and wave-like tunnelling between branches, on forces from r²SCAN+rVV10", "program": "The DFT code, phono3py 4.13 and FourPhonon 1.3, with our own scripts for the force constants", "known_error": "In our tests near 300 K, some in PBEsol, crystals that were too anharmonic for this method or had imaginary modes came out at 0.3 to 4 times the measured value."}, "notes": ["The crystal is taken as perfectly ordered, and any mixing of its elements on one kind of site, as in a solid solution, would usually lower the conductivity, and greatly if their masses differ widely.", "An element's sites are numbered in the order in which the structure lists them.", "Wavevectors q are in the reciprocal axes of the conventional cell.", "The vibrations are calculated without spin–orbit coupling, which can shift them with such heavy atoms.", "The remaining notes are on the crystal's structure and ground state.", "Without spin–orbit coupling, the gap in r²SCAN+rVV10 of a halide of Tl or Pb is typically about 10% too narrow.", "With spin–orbit coupling a gap in r²SCAN+rVV10 is usually too narrow, so it needn't be nearer the real one than the gap without."], "caution": "Some of these results are doubtful; see the notes after them.", "structure": {"cell": {"a": 8.981, "b": 12.824, "c": 4.543}, "sites": [["Na", "4e", 0.25, 0.25, 0], ["Pb", "2c", 0.5, 0, 0.5], ["I", "4g", 0.2434, 0, 0], ["I", "4j", 0, 0.2481, 0.5]], "relaxed_in": "r²SCAN+rVV10", "starting_structure": "a calculated one from the Alexandria database"}, "values": {"conductivity_W_per_m_K": null}, "ground_state": {"method": "r²SCAN+rVV10", "program": "dft", "energy_above_hull_meV_per_atom": 2, "magnetic_order": "none"}, "notes_on_the_results": {"notes": ["The conductivity isn't settled, since in displacements as large as thermal motion's at 600 K the cubic forces are 48.4% of the harmonic ones, and we trust force constants of the lattice at rest only up to 30%. The fitted force constants give no imaginary phonon.", "Its phonons' widths are on average 18.4% of their frequencies, counting none as over 100%, where we trust this perturbation theory only up to 8%. Without four-phonon scattering, whose calculated rates are unsure once they are so high, the mean width would be 7.3%. The solution itself came to 0.37 W/(m K), as a mean over directions. That and the figures below may be far off, and count as no values. In our tests, crystals that were too anharmonic mostly came out at 0.4 to 0.9 times their measured conductivities, but CuI at 4 times. The force constants were fitted to the forces in 148 randomly displaced supercells, with Born charges found by perturbation theory with r²SCAN.", "By direction, the solution came to 0.31 W/(m K) along a, 0.30 along b and 0.51 along c.", "The heat capacity is 1.10 MJ/(m³ K). In displacements as large as classical thermal motion's, the cubic forces are 48% of the harmonic ones. The strongest bonds set that figure, which says little of a loosely held atom. Over all the modes, most of which carry little heat, the phonons' widths are on average 18.4% of their frequencies, and would be 7.3% without four-phonon scattering. Four-phonon collisions make 27% of the scattering of those that carry the heat.", "Half of the heat is carried by phonons below 22 cm⁻¹, and nine tenths below 61, in a spectrum that reaches 163 and whose widest gap runs from 103 to 120. Half is carried by free paths of over 6.0 nm, in modes that hold 1.7% of the heat capacity. Half is carried by phonons that are faster than 1.1 km/s, and half by those that live longer than 6.0 ps. These medians follow whichever modes still carry the heat, so more scattering can raise them.", "By frequency, in steps of 10 cm⁻¹ from zero, the shares of the heat are 17, 28, 20, 13, 8, 4, 5 and 2%, with 3% above 80. By branch, counted from the lowest at each wavevector, the first 6 carry 25, 21, 27, 6, 7 and 2%, and the other 15 together 13%.", "These are the 8 modes with the largest shares of the heat on this mesh of 1,530 wavevectors, each with its number of equivalent wavevectors, its frequency, speed and lifetime, and their joint share: branch 3 at q = (0, 0, 1/17), ×2, 11 cm⁻¹, 2.4 km/s, 41 ps, 2.8%; branch 1 at q = (1/9, 1/5, 1/17), ×8, 9 cm⁻¹, 1.2 km/s, 38 ps, 2.2%; branch 1 at q = (0, 0, 1/17), ×2, 5 cm⁻¹, 1.2 km/s, 110 ps, 2.0%; branch 3 at q = (0, 1/5, 1/17), ×4, 15 cm⁻¹, 2.1 km/s, 17 ps, 1.8%; branch 1 at q = (1/9, 0, 1/17), ×4, 7 cm⁻¹, 1.1 km/s, 65 ps, 1.8%; branch 2 at q = (1/9, 0, 1/17), ×4, 7 cm⁻¹, 1.2 km/s, 57 ps, 1.7%; branch 1 at q = (1/9, 0, 0), ×2, 5 cm⁻¹, 1.1 km/s, 110 ps, 1.6%; branch 3 at q = (1/9, 1/5, 0), ×4, 14 cm⁻¹, 2.0 km/s, 16 ps, 1.6%. The modes nearest Γ also stand for the longer waves that the mesh misses, so their shares, and those of the lowest frequencies, depend on the mesh. The four-phonon rates are sampled at random, so the lifetime and share of a mode that is scattered mostly that way can be far off.", "It would be 36% higher without four-phonon scattering, the same with one isotope of each element, and 1% lower by relaxation times, which treat every collision as resisting the flow. Tunnelling between modes gives 22% of it, or 0.08 W/(m K), which is left out of the shares of the heat above. Our own correction for the longest sound waves, which phono3py's mesh samples poorly, gives 8% of the conductivity. In grains of 100 nm, whose walls scatter every phonon, it is 0.33 W/(m K), or 89% as much. That includes 0.08 W/(m K) of tunnelling, which was calculated again with the walls' scattering added to the modes' widths. Of the heat in those grains, tunnelling aside, half is carried below 25 cm⁻¹ and nine tenths below 64, and the lowest three branches carry 69%. With tunnelling, the conductivity within such a grain is 0.27 W/(m K) along a, 0.26 along b and 0.45 along c. Tunnelling isn't calculated again for the mean values without four-phonon scattering and with one isotope of each element, but is held at 0.08 W/(m K).", "By the fitted force constants, the lowest optical mode at Γ is 34 cm⁻¹, moving the atoms mostly along a, with 71% of its kinetic energy on I (50% on I2 and 21% on I1), 18% on Pb and 11% on Na; and the lowest mode of the waves that double the cell, at q = (1/2, 1/2, 0), is 20 cm⁻¹, moving the atoms mostly along c, with 54% of its kinetic energy on I (48% on I1) and 45% on Pb. Under 40 cm⁻¹ the fit can be off by tens of cm⁻¹, and can hide a weak instability. A mode can be low because its atoms are heavy, so these shares needn't show which atom is held most loosely.", "At 600 K its phonons are strongly damped. Heat then also shifts their frequencies, which is left out, and can change the value by a third or more.", "A separate calculation of its harmonic spectrum, by frozen waves, found no imaginary mode at its own wavevectors."]}, "run_times": {"this_property": ["Drawing of randomly displaced supercells: 1 s on 4 vCPUs (AMD EPYC).", "r²SCAN+rVV10 single point, 114 runs: from 11 s (21 atoms, 4 k-points) to 32 s (28 atoms, 6 k-points) on 4 vCPUs (Intel Xeon), summing to 36 min.", "r²SCAN+rVV10 single point, 38 runs (35 atoms): from 4 s (4 k-points) to 17 s (6 k-points) on 16 vCPUs, summing to 6.4 min.", "r²SCAN DFPT permittivity and Born charges with their ground state (7 atoms, 32 k-points, 150-point k-mesh for the density and further k-points of its own for the field's response): 72 s on 4 vCPUs (Intel Xeon).", "phono3py and FourPhonon, phonon Boltzmann transport with three-phonon scattering and randomly sampled four-phonon processes, after a fit of force constants to given forces (7 atoms, 1,530 three-phonon q-points): 4.4 min on 16 vCPUs (AMD EPYC).", "Together these used 5.4 vCPU-hours."]}}